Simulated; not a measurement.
{"formula": "Sr3Y3ScS8", "space_group": "R-3m", "property": "orbital make-up of the electronic states", "method": {"name": "r²SCAN, with Löwdin's projections of the states", "program": "our DFT code", "known_error": "In our tests on 61 crystals, our DFT code and VASP agreed within 0.05 eV on a centre and 1 point on a share nine times in ten, but another choice of orbitals often changes a share by 10 to 60% of itself, and typically moves a centre by 0.1 eV, or by 0.3 for an early metal's d and 0.7 for a metal's p."}, "notes": ["Our DFT code projects the states on free atoms' orbitals, made orthogonal by Löwdin's method, and our own script averages over energy, so counts and shares are approximate.", "A shell's centre is the mean energy of the middle 80% of its filled states, over all its element's atoms, and its marks are the means around their 10% and 90% points. Its count includes its share of the bonds, so a formally empty shell has one too.", "Energies are from the Fermi level, and states are counted down to −17 eV. A shell may have gaps between its marks, so its centre is a mean and needn't be a level. Weight in a distant band can pull a mark far out, and the centre too.", "Densities of states are of both spins, and are converged to about 5%, except beside narrow peaks and in dips. Those at the Fermi level are averaged over about 0.1 eV, so beside a steep edge they take in its tail.", "The rest of the states lies in shells that aren't named, such as most elements' outer s, or in no orbital, as between the atoms. Most metals' empty p shells aren't projected on, so their neighbours' counts and shares take in part of that weight.", "The empty d shell of Sr is projected on for the shares, and not for the counts.", "The d shells of Sr, Y and Sc are wide enough to take in part of the neighbours' states, so their weight in the filled states and at the Fermi level can be too high."], "values": {"filled_shells": {"Y 4d": {"electrons_per_atom": 1.9, "centre_eV": null, "lower_mark_eV": null, "upper_mark_eV": -0.3}, "Sc 3d": {"electrons_per_atom": 1.6, "centre_eV": null, "lower_mark_eV": null, "upper_mark_eV": -0.9}, "S 3p": {"electrons_per_atom": 5.0, "centre_eV": -4.57, "lower_mark_eV": -5.7, "upper_mark_eV": -3.5}}, "states_at_the_fermi_level_per_eV_per_atom": 0.27, "mean_states_per_eV_per_atom_in_ranges_from_the_fermi_level": {"−1.5 to 0 eV": 0.089, "−0.3 to 0 eV": 0.25, "0 to 0.3 eV": 0.34, "0 to 1.5 eV": 0.49}, "shares_at_the_fermi_level_percent": {"Y 4d": 50, "Sr 4d": 22, "Sc 3d": 14, "S 3p": 8, "the rest": 6}, "states_at_the_fermi_level_per_eV_per_atom_of_its_element": {"Sr 4d": 0.3, "Y 4d": 0.68, "Sc 3d": 0.58, "S 3p": 0.041}}, "structure": {"cell": {"a": 7.925, "c": 20.483}, "sites": [["Sr", "9d", 0.5, 0, 0.5], ["Y", "9e", 0.5, 0, 0], ["Sc", "3a", 0, 0, 0], ["S", "6c", 0, 0, 0.2567], ["S", "18h", 0.1606, 0.8394, 0.0726]], "relaxed_in": "r²SCAN", "starting_structure": "a calculated one from the Alexandria database"}, "ground_state": {"method": "r²SCAN", "program": "our DFT code", "energy_above_hull_meV_per_atom": 34, "magnetic_order": "none"}, "notes_on_the_results": {"notes": ["Part of Y 4d lies far down, among the s bands, which pull its lower mark down to −12.7 eV, and can pull its centre too, which comes out at −4.90 eV, so neither is given as a value.", "Part of Sc 3d lies far down, among the s bands, which pull its lower mark down to −9.9 eV, and can pull its centre too, which comes out at −4.24 eV, so neither is given as a value.", "Within 1.5 eV of the Fermi level the density of states, per eV and atom and averaged over about 0.1 eV, is highest (0.72) at +0.90 eV. It stays above half of that from +0.18 to +1.43 eV. Unaveraged, it is under 0.002, as in a gap or a very light band, from about −2.93 to −0.88 eV.", "The remaining notes are on the crystal's structure and ground state.", "The ground state's Fermi level lies about 0.9 eV above a gap of about 2.0 eV, with 2 electrons between them for every 15 atoms."]}, "run_times": {"this_property": ["Our DFT code, r²SCAN single point with density of states, 2 runs (15 atoms, 6×6×6 k-mesh, 10×10×10 k-mesh for the density of states): 17 to 23 s each on 16 vCPUs (AMD EPYC).", "Of these, the runs added for the analysis of the shells (methods run: r²SCAN) used 6.1 vCPU-minutes.", "Of these, the runs added for the analysis of the Fermi level (methods run: r²SCAN) used 4.5 vCPU-minutes.", "A calculation may also rest on runs that weren't added for it."]}}